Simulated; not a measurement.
{"formula": "ZrFe6Ga6", "space_group": "Immm", "property": "magnetic moments under pressure", "method": {"name": "r²SCAN, from cells of slightly less and more volume with the shape and atoms relaxed, at 0 K", "program": "dft", "known_error": "In our tests of r²SCAN on three strongly magnetic metals, the net moment's fall with pressure was within 12% of the measured one in two of them, but three times too small in YFe₂, and in 29 crystals whose d ln m/d ln V was 1 or more, another meta-GGA found no magnetic order in half, and typically differed by a factor of two in the rest."}, "notes": ["The remaining notes are on the crystal's structure and ground state.", "r²SCAN can give a metal moments that are too large, or that the real one lacks, and can choose the wrong order."], "structure": {"cell": {"a": 4.984, "b": 8.472, "c": 8.575}, "sites": [["Zr", "2a", 0, 0, 0], ["Fe", "4h", 0, 0.258, 0.5], ["Fe", "8k", 0.25, 0.25, 0.25], ["Ga", "4g", 0, 0.3308, 0], ["Ga", "4i", 0, 0, 0.3426], ["Ga", "4j", 0.5, 0, 0.1803]], "relaxed_in": "r²SCAN", "starting_structure": "a calculated one from the Materials Project"}, "values": {"log_moment_slope_with_log_volume": 0.95, "hydrostatic_bulk_modulus_GPa": 133}, "ground_state": {"method": "r²SCAN", "program": "dft", "energy_above_hull_meV_per_atom": 0, "magnetic_order": "ferromagnetic"}, "notes_on_the_results": {"notes": ["With 2% less and more volume (steps of 0.02 in ln V), and the shape and atoms relaxed, in the same magnetic order, the pressure changes by +2.75 and −2.56 GPa, which is a bulk modulus of 133 GPa. Each 1% of volume changes a by 0.35%, b by 0.35% and c by 0.30%.", "The integral of the spin density's size, which is 1.33 μB per atom, changes by −2.04% when squeezed and by +1.77% when stretched, so d ln m/d ln V is 0.95. The net moment changes by −0.195 and +0.143 μB per formula unit."]}, "run_times": {"this_property": ["r²SCAN relaxation in a fixed cell, 6 runs (13 atoms, 500 k-points, spin-polarised): from 33 s (3 steps) to 56 s (4 steps) on 16 vCPUs (AMD EPYC), summing to 4.4 min."]}}